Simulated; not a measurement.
{"series": "the O vacancy in a stack of Al₂O₃ on Si(001), by its depth at interface 2, the lower (001) face of Si under Al₂O₃", "what_changes": "its depth, and with it the local bonds and strain, and the potential of any built-in field, which in a glass is an accident of this small cell", "about": "These values are gathered from the members' own records, and the series may have further members that aren't given here. A pair of members is compared in the methods that have both. The methods disagree on it if two put it in opposite orders, each by more than any stated margin, and it's otherwise too close to tell if one is within that margin. Signs are counted likewise. A percentage is null where the mean size is within the margin. Agreement between methods doesn't show that they're right.", "quantities": [{"quantity": "the level +2/+1, in eV over the valence edge of Si", "methods_and_checks": ["Plane-wave PAW DFT, with waves that fade out about a cutoff of 510 eV and end at 561, the one k-point (¼, ¼, ¼) and 0.01 eV of Gaussian smearing. The meta-GGA r²SCAN and the screened hybrid HSE06 each relaxed all the atoms, at a fixed lattice. Each cell is a periodic stack of 200 to 350 atoms or so, and a charge's images are corrected for in a model of layered dielectrics. Each charge has the lowest form that a search found near that site with the charge kept at the defect. Where a level lies outside the stack's gap, one of its charges is only metastable, and may lie several eV over a form that gives its carrier to the bands. A layer's band edges are calculated apart, in the same functional on a k-mesh, and lined up by the potential at its inner atoms. They are the bulk material's, and lack a thin layer's confinement, though a monolayer's are those of the lone sheet. A crystal's have r²SCAN's shift from spin–orbit coupling, which nothing else has, and a glass's lie in the tails of its bands. Against 10 measured levels of dangling bonds at Si and SiC under SiO₂, HSE06 was 0.58 eV off on average (28% of the gap). That failed our check, as it did no better between like cases than predicting no change. On Si its +1/0 levels were on average 0.31 eV too low (28%), and its 0/−1 levels 0.13 eV too high (12%). On SiC those of a C adatom over a second-layer C, which may not be the measured centre, were 2.01 eV too high (62%). Against 46 measured levels of main-group defects in bulk crystals, placed in the middle of such stacks' channels, HSE06 gave a value for 43, and was 0.13 eV off on average (7% of the gap). That missed our marks, but beat predicting no change between like cases. Against 24 measured levels of transition metals placed likewise, HSE06 was 0.18 eV off on average (13% of the gap). That passed our check. Against 9 measured levels in insulators, which are less surely assigned, HSE06 gave a value for 7, and was 0.54 eV off on average (8% of the insulator's calculated gap), mostly too low. That missed our marks, but beat predicting no change between like cases. Against 36 measured valence offsets at insulators, HSE06 was 0.73 eV off on average (36% of their size), mostly too low. That missed our marks, but beat predicting no change between like cases. HSE06's isotropic hyperfine couplings were a median of 22% from 9 measured ones. That missed our marks, but beat predicting no change between like cases. On Al₂O₃ on Si(001): The disorder of so small a cell leaves a built-in field of about 0.7 V/nm in the film, in HSE06, which shifts its levels with depth. No vacancy was annealed. An ionic glass can close up around an ionised one, so charge +2 may reach lower forms, which would raise its levels. In two bulk cells of amorphous IGZO, anneals gained 0.5 to 0.9 eV, though much of that may have been the glass's own ageing."], "members": [{"member": "6.7 Å into the amorphous Al₂O₃ from interface 2, the lower (001) face of Si under Al₂O₃ (at O198, which was bonded to three Al)", "HISS": 1.0}, {"member": "5.3 Å into the amorphous Al₂O₃ from interface 2, the lower (001) face of Si under Al₂O₃ (at O200, which was bonded to three Al)", "note": "In HSE06 these two charges are never the lowest together. In HSE06's charge +2 the stack has rebonded well beyond the defect, and an atom over 5 Å away has moved by over 1 Å. Its energy and levels include that rearrangement. In a cell of twice the area, charge +2 relaxed to other bonds, which is part of its change there.", "HSE06": 1.31, "HISS": 1.51, "TASK": 1.35, "r²SCAN": 1.04}, {"member": "3.8 Å into the amorphous Al₂O₃ from interface 2, the lower (001) face of Si under Al₂O₃ (at O185, which was bonded to three Al)", "note": "In HSE06 these two charges are never the lowest together. In HSE06 these atoms have left their sites in the clean stack, by up to 1.8 Å: in charge +2, +1 and 0, Al252. The energies and levels of such a charge include that rearrangement. In charge +2 the atoms ended in different forms in HSE06 and r²SCAN, so part of their difference is one of structure. A cell of twice the area moves HSE06's energy of charge +1 by -0.17 eV, so the values aren't converged to better than that. In a cell of twice the area, charge +2 relaxed to other bonds, which is part of its change there.", "HSE06": 0.58, "HISS": 0.73}, {"member": "2.3 Å into the amorphous Al₂O₃ from interface 2, the lower (001) face of Si under Al₂O₃ (at O142, which was bonded to three Al)", "note": "In HSE06 these atoms have left their sites in the clean stack, by up to 1.7 Å: in charge +1, Al252. The energies and levels of such a charge include that rearrangement. In charge 0 the atoms ended in different forms in HSE06 and r²SCAN, so part of their difference is one of structure. A cell of twice the area moves HSE06's energy of charge +2 by +0.36 eV, so the values aren't converged to better than that.", "HSE06": 0.95, "HISS": 1.05, "TASK": 1.2, "r²SCAN": 0.92}, {"member": "1.0 Å into the amorphous Al₂O₃ from interface 2, the lower (001) face of Si under Al₂O₃ (at O119, which was bonded to two Al and one Si)", "note": "In HSE06 these two charges are never the lowest together. In r²SCAN charge 0 lies 0.36 eV lower, by its relaxation alone, once the defect has moved to a site nearby, which isn't counted here.", "HSE06": -0.03, "HISS": 0.08, "TASK": -0.29}, {"member": "0.5 Å into the amorphous Al₂O₃ from interface 2, the lower (001) face of Si under Al₂O₃ (at O122, which was bonded to one Al and one Si)", "note": "In HSE06 these two charges are never the lowest together. In HSE06 these atoms have left their sites in the clean stack, by up to 2.5 Å: in charge +2 and +1, Al163. The energies and levels of such a charge include that rearrangement.", "TASK": 0.06}]}, {"quantity": "the level +1/0, in eV over the valence edge of Si", "methods_and_checks": ["Plane-wave PAW DFT, with waves that fade out about a cutoff of 510 eV and end at 561, the one k-point (¼, ¼, ¼) and 0.01 eV of Gaussian smearing. The meta-GGA r²SCAN and the screened hybrid HSE06 each relaxed all the atoms, at a fixed lattice. Each cell is a periodic stack of 200 to 350 atoms or so, and a charge's images are corrected for in a model of layered dielectrics. Each charge has the lowest form that a search found near that site with the charge kept at the defect. Where a level lies outside the stack's gap, one of its charges is only metastable, and may lie several eV over a form that gives its carrier to the bands. A layer's band edges are calculated apart, in the same functional on a k-mesh, and lined up by the potential at its inner atoms. They are the bulk material's, and lack a thin layer's confinement, though a monolayer's are those of the lone sheet. A crystal's have r²SCAN's shift from spin–orbit coupling, which nothing else has, and a glass's lie in the tails of its bands. Against 10 measured levels of dangling bonds at Si and SiC under SiO₂, HSE06 was 0.58 eV off on average (28% of the gap). That failed our check, as it did no better between like cases than predicting no change. On Si its +1/0 levels were on average 0.31 eV too low (28%), and its 0/−1 levels 0.13 eV too high (12%). On SiC those of a C adatom over a second-layer C, which may not be the measured centre, were 2.01 eV too high (62%). Against 46 measured levels of main-group defects in bulk crystals, placed in the middle of such stacks' channels, HSE06 gave a value for 43, and was 0.13 eV off on average (7% of the gap). That missed our marks, but beat predicting no change between like cases. Against 24 measured levels of transition metals placed likewise, HSE06 was 0.18 eV off on average (13% of the gap). That passed our check. Against 9 measured levels in insulators, which are less surely assigned, HSE06 gave a value for 7, and was 0.54 eV off on average (8% of the insulator's calculated gap), mostly too low. That missed our marks, but beat predicting no change between like cases. Against 36 measured valence offsets at insulators, HSE06 was 0.73 eV off on average (36% of their size), mostly too low. That missed our marks, but beat predicting no change between like cases. HSE06's isotropic hyperfine couplings were a median of 22% from 9 measured ones. That missed our marks, but beat predicting no change between like cases. On Al₂O₃ on Si(001): The disorder of so small a cell leaves a built-in field of about 0.7 V/nm in the film, in HSE06, which shifts its levels with depth. No vacancy was annealed. An ionic glass can close up around an ionised one, so charge +2 may reach lower forms, which would raise its levels. In two bulk cells of amorphous IGZO, anneals gained 0.5 to 0.9 eV, though much of that may have been the glass's own ageing."], "members": [{"member": "6.7 Å into the amorphous Al₂O₃ from interface 2, the lower (001) face of Si under Al₂O₃ (at O198, which was bonded to three Al)", "HSE06": 0.89, "HISS": 1.19, "TASK": 0.99, "r²SCAN": 0.77}, {"member": "5.3 Å into the amorphous Al₂O₃ from interface 2, the lower (001) face of Si under Al₂O₃ (at O200, which was bonded to three Al)", "note": "In HSE06 these two charges are never the lowest together. In HSE06's charge +2 the stack has rebonded well beyond the defect, and an atom over 5 Å away has moved by over 1 Å. Its energy and levels include that rearrangement. In a cell of twice the area, charge +2 relaxed to other bonds, which is part of its change there.", "TASK": 0.02, "r²SCAN": 0.1}, {"member": "3.8 Å into the amorphous Al₂O₃ from interface 2, the lower (001) face of Si under Al₂O₃ (at O185, which was bonded to three Al)", "note": "In HSE06 these two charges are never the lowest together. In HSE06 these atoms have left their sites in the clean stack, by up to 1.8 Å: in charge +2, +1 and 0, Al252. The energies and levels of such a charge include that rearrangement. In charge +2 the atoms ended in different forms in HSE06 and r²SCAN, so part of their difference is one of structure. A cell of twice the area moves HSE06's energy of charge +1 by -0.17 eV, so the values aren't converged to better than that. In a cell of twice the area, charge +2 relaxed to other bonds, which is part of its change there.", "HSE06": -0.06, "HISS": 0.2, "TASK": -0.03}, {"member": "2.3 Å into the amorphous Al₂O₃ from interface 2, the lower (001) face of Si under Al₂O₃ (at O142, which was bonded to three Al)", "note": "In HSE06 these atoms have left their sites in the clean stack, by up to 1.7 Å: in charge +1, Al252. The energies and levels of such a charge include that rearrangement. In charge 0 the atoms ended in different forms in HSE06 and r²SCAN, so part of their difference is one of structure. A cell of twice the area moves HSE06's energy of charge +2 by +0.36 eV, so the values aren't converged to better than that.", "HISS": 1.62, "TASK": 1.24, "r²SCAN": 0.97}, {"member": "1.0 Å into the amorphous Al₂O₃ from interface 2, the lower (001) face of Si under Al₂O₃ (at O119, which was bonded to two Al and one Si)", "note": "In HSE06 these two charges are never the lowest together. In r²SCAN charge 0 lies 0.36 eV lower, by its relaxation alone, once the defect has moved to a site nearby, which isn't counted here.", "HSE06": -0.76, "HISS": -0.6, "TASK": -0.94, "r²SCAN": -0.87}, {"member": "0.5 Å into the amorphous Al₂O₃ from interface 2, the lower (001) face of Si under Al₂O₃ (at O122, which was bonded to one Al and one Si)", "note": "In HSE06 these two charges are never the lowest together. In HSE06 these atoms have left their sites in the clean stack, by up to 2.5 Å: in charge +2 and +1, Al163. The energies and levels of such a charge include that rearrangement."}]}, {"quantity": "the formation energy of charge +2, in eV, with atoms exchanged with their elements and the Fermi level at the valence edge of Si", "methods_and_checks": ["Plane-wave PAW DFT, with waves that fade out about a cutoff of 510 eV and end at 561, the one k-point (¼, ¼, ¼) and 0.01 eV of Gaussian smearing. The meta-GGA r²SCAN and the screened hybrid HSE06 each relaxed all the atoms, at a fixed lattice. Each cell is a periodic stack of 200 to 350 atoms or so, and a charge's images are corrected for in a model of layered dielectrics. Each charge has the lowest form that a search found near that site with the charge kept at the defect. Where a level lies outside the stack's gap, one of its charges is only metastable, and may lie several eV over a form that gives its carrier to the bands. A layer's band edges are calculated apart, in the same functional on a k-mesh, and lined up by the potential at its inner atoms. They are the bulk material's, and lack a thin layer's confinement, though a monolayer's are those of the lone sheet. A crystal's have r²SCAN's shift from spin–orbit coupling, which nothing else has, and a glass's lie in the tails of its bands. Against 10 measured levels of dangling bonds at Si and SiC under SiO₂, HSE06 was 0.58 eV off on average (28% of the gap). That failed our check, as it did no better between like cases than predicting no change. On Si its +1/0 levels were on average 0.31 eV too low (28%), and its 0/−1 levels 0.13 eV too high (12%). On SiC those of a C adatom over a second-layer C, which may not be the measured centre, were 2.01 eV too high (62%). Against 46 measured levels of main-group defects in bulk crystals, placed in the middle of such stacks' channels, HSE06 gave a value for 43, and was 0.13 eV off on average (7% of the gap). That missed our marks, but beat predicting no change between like cases. Against 24 measured levels of transition metals placed likewise, HSE06 was 0.18 eV off on average (13% of the gap). That passed our check. Against 9 measured levels in insulators, which are less surely assigned, HSE06 gave a value for 7, and was 0.54 eV off on average (8% of the insulator's calculated gap), mostly too low. That missed our marks, but beat predicting no change between like cases. Against 36 measured valence offsets at insulators, HSE06 was 0.73 eV off on average (36% of their size), mostly too low. That missed our marks, but beat predicting no change between like cases. HSE06's isotropic hyperfine couplings were a median of 22% from 9 measured ones. That missed our marks, but beat predicting no change between like cases. On Al₂O₃ on Si(001): The disorder of so small a cell leaves a built-in field of about 0.7 V/nm in the film, in HSE06, which shifts its levels with depth. No vacancy was annealed. An ionic glass can close up around an ionised one, so charge +2 may reach lower forms, which would raise its levels. In two bulk cells of amorphous IGZO, anneals gained 0.5 to 0.9 eV, though much of that may have been the glass's own ageing."], "members": [{"member": "6.7 Å into the amorphous Al₂O₃ from interface 2, the lower (001) face of Si under Al₂O₃ (at O198, which was bonded to three Al)", "HSE06": 4.63, "HISS": 4.55, "r²SCAN": 5.35}, {"member": "5.3 Å into the amorphous Al₂O₃ from interface 2, the lower (001) face of Si under Al₂O₃ (at O200, which was bonded to three Al)", "note": "In HSE06's charge +2 the stack has rebonded well beyond the defect, and an atom over 5 Å away has moved by over 1 Å. Its energy and levels include that rearrangement. In a cell of twice the area, charge +2 relaxed to other bonds, which is part of its change there.", "HSE06": 4.79, "HISS": 4.65, "r²SCAN": 5.59}, {"member": "3.8 Å into the amorphous Al₂O₃ from interface 2, the lower (001) face of Si under Al₂O₃ (at O185, which was bonded to three Al)", "note": "In HSE06 these atoms have left their sites in the clean stack, by up to 1.8 Å: in charge +2, +1 and 0, Al252. The energies and levels of such a charge include that rearrangement. In charge +2 the atoms ended in different forms in HSE06 and r²SCAN, so part of their difference is one of structure. A cell of twice the area moves HSE06's energy of charge +1 by -0.17 eV, so the values aren't converged to better than that. In a cell of twice the area, charge +2 relaxed to other bonds, which is part of its change there.", "HSE06": 5.38, "HISS": 5.42, "r²SCAN": 5.94}, {"member": "2.3 Å into the amorphous Al₂O₃ from interface 2, the lower (001) face of Si under Al₂O₃ (at O142, which was bonded to three Al)", "note": "In HSE06 these atoms have left their sites in the clean stack, by up to 1.7 Å: in charge +1, Al252. The energies and levels of such a charge include that rearrangement. In charge 0 the atoms ended in different forms in HSE06 and r²SCAN, so part of their difference is one of structure. A cell of twice the area moves HSE06's energy of charge +2 by +0.36 eV, so the values aren't converged to better than that.", "HSE06": 4.08, "HISS": 4.04, "r²SCAN": 4.66}, {"member": "1.0 Å into the amorphous Al₂O₃ from interface 2, the lower (001) face of Si under Al₂O₃ (at O119, which was bonded to two Al and one Si)", "note": "In r²SCAN charge 0 lies 0.36 eV lower, by its relaxation alone, once the defect has moved to a site nearby, which isn't counted here.", "HSE06": 5.28, "HISS": 5.35}, {"member": "0.5 Å into the amorphous Al₂O₃ from interface 2, the lower (001) face of Si under Al₂O₃ (at O122, which was bonded to one Al and one Si)", "note": "In HSE06 these atoms have left their sites in the clean stack, by up to 2.5 Å: in charge +2 and +1, Al163. The energies and levels of such a charge include that rearrangement.", "HSE06": 5.65, "HISS": 5.6, "r²SCAN": 6.28}], "agreement": {"margin": 0.05, "all methods": {"on_each_member's_sign": {"agree": 6, "disagree": 0}, "on_each_pair's_order": {"agree": 15, "disagree": 0}}, "HISS against HSE06": {"on_each_member's_sign": {"agree": 6, "disagree": 0}, "on_each_pair's_order": {"agree": 15, "disagree": 0}, "mean_difference": -0.0333, "mean_absolute_difference_as_percent_of_the_mean_size": 1.4, "mean_absolute_difference_in_changes_between_members_as_percent_of_their_mean_size": 13.4}, "r²SCAN against HSE06": {"on_each_member's_sign": {"agree": 5, "disagree": 0}, "on_each_pair's_order": {"agree": 10, "disagree": 0}, "mean_difference": 0.658, "mean_absolute_difference_as_percent_of_the_mean_size": 13.4, "mean_absolute_difference_in_changes_between_members_as_percent_of_their_mean_size": 15.9}}}, {"quantity": "the formation energy of charge +1, in eV, with atoms exchanged with their elements and the Fermi level at the valence edge of Si", "methods_and_checks": ["Plane-wave PAW DFT, with waves that fade out about a cutoff of 510 eV and end at 561, the one k-point (¼, ¼, ¼) and 0.01 eV of Gaussian smearing. The meta-GGA r²SCAN and the screened hybrid HSE06 each relaxed all the atoms, at a fixed lattice. Each cell is a periodic stack of 200 to 350 atoms or so, and a charge's images are corrected for in a model of layered dielectrics. Each charge has the lowest form that a search found near that site with the charge kept at the defect. Where a level lies outside the stack's gap, one of its charges is only metastable, and may lie several eV over a form that gives its carrier to the bands. A layer's band edges are calculated apart, in the same functional on a k-mesh, and lined up by the potential at its inner atoms. They are the bulk material's, and lack a thin layer's confinement, though a monolayer's are those of the lone sheet. A crystal's have r²SCAN's shift from spin–orbit coupling, which nothing else has, and a glass's lie in the tails of its bands. Against 10 measured levels of dangling bonds at Si and SiC under SiO₂, HSE06 was 0.58 eV off on average (28% of the gap). That failed our check, as it did no better between like cases than predicting no change. On Si its +1/0 levels were on average 0.31 eV too low (28%), and its 0/−1 levels 0.13 eV too high (12%). On SiC those of a C adatom over a second-layer C, which may not be the measured centre, were 2.01 eV too high (62%). Against 46 measured levels of main-group defects in bulk crystals, placed in the middle of such stacks' channels, HSE06 gave a value for 43, and was 0.13 eV off on average (7% of the gap). That missed our marks, but beat predicting no change between like cases. Against 24 measured levels of transition metals placed likewise, HSE06 was 0.18 eV off on average (13% of the gap). That passed our check. Against 9 measured levels in insulators, which are less surely assigned, HSE06 gave a value for 7, and was 0.54 eV off on average (8% of the insulator's calculated gap), mostly too low. That missed our marks, but beat predicting no change between like cases. Against 36 measured valence offsets at insulators, HSE06 was 0.73 eV off on average (36% of their size), mostly too low. That missed our marks, but beat predicting no change between like cases. HSE06's isotropic hyperfine couplings were a median of 22% from 9 measured ones. That missed our marks, but beat predicting no change between like cases. On Al₂O₃ on Si(001): The disorder of so small a cell leaves a built-in field of about 0.7 V/nm in the film, in HSE06, which shifts its levels with depth. No vacancy was annealed. An ionic glass can close up around an ionised one, so charge +2 may reach lower forms, which would raise its levels. In two bulk cells of amorphous IGZO, anneals gained 0.5 to 0.9 eV, though much of that may have been the glass's own ageing."], "members": [{"member": "6.7 Å into the amorphous Al₂O₃ from interface 2, the lower (001) face of Si under Al₂O₃ (at O198, which was bonded to three Al)", "HSE06": 5.41, "HISS": 5.55, "r²SCAN": 5.81}, {"member": "5.3 Å into the amorphous Al₂O₃ from interface 2, the lower (001) face of Si under Al₂O₃ (at O200, which was bonded to three Al)", "note": "In HSE06's charge +2 the stack has rebonded well beyond the defect, and an atom over 5 Å away has moved by over 1 Å. Its energy and levels include that rearrangement. In a cell of twice the area, charge +2 relaxed to other bonds, which is part of its change there.", "HSE06": 6.1, "HISS": 6.15, "r²SCAN": 6.63}, {"member": "3.8 Å into the amorphous Al₂O₃ from interface 2, the lower (001) face of Si under Al₂O₃ (at O185, which was bonded to three Al)", "note": "In HSE06 these atoms have left their sites in the clean stack, by up to 1.8 Å: in charge +2, +1 and 0, Al252. The energies and levels of such a charge include that rearrangement. In charge +2 the atoms ended in different forms in HSE06 and r²SCAN, so part of their difference is one of structure. A cell of twice the area moves HSE06's energy of charge +1 by -0.17 eV, so the values aren't converged to better than that. In a cell of twice the area, charge +2 relaxed to other bonds, which is part of its change there.", "HSE06": 5.95, "HISS": 6.15}, {"member": "2.3 Å into the amorphous Al₂O₃ from interface 2, the lower (001) face of Si under Al₂O₃ (at O142, which was bonded to three Al)", "note": "In HSE06 these atoms have left their sites in the clean stack, by up to 1.7 Å: in charge +1, Al252. The energies and levels of such a charge include that rearrangement. In charge 0 the atoms ended in different forms in HSE06 and r²SCAN, so part of their difference is one of structure. A cell of twice the area moves HSE06's energy of charge +2 by +0.36 eV, so the values aren't converged to better than that.", "HSE06": 5.03, "HISS": 5.1, "r²SCAN": 5.58}, {"member": "1.0 Å into the amorphous Al₂O₃ from interface 2, the lower (001) face of Si under Al₂O₃ (at O119, which was bonded to two Al and one Si)", "note": "In r²SCAN charge 0 lies 0.36 eV lower, by its relaxation alone, once the defect has moved to a site nearby, which isn't counted here.", "HSE06": 5.26, "HISS": 5.44, "r²SCAN": 5.57}, {"member": "0.5 Å into the amorphous Al₂O₃ from interface 2, the lower (001) face of Si under Al₂O₃ (at O122, which was bonded to one Al and one Si)", "note": "In HSE06 these atoms have left their sites in the clean stack, by up to 2.5 Å: in charge +2 and +1, Al163. The energies and levels of such a charge include that rearrangement.", "HSE06": 6.17, "HISS": 6.27, "r²SCAN": 6.55}], "agreement": {"margin": 0.05, "all methods": {"on_each_member's_sign": {"agree": 6, "disagree": 0}, "on_each_pair's_order": {"agree": 12, "disagree": 1, "too_close_to_tell": 2}}, "HISS against HSE06": {"on_each_member's_sign": {"agree": 6, "disagree": 0}, "on_each_pair's_order": {"agree": 14, "disagree": 0, "too_close_to_tell": 1}, "mean_difference": 0.123, "mean_absolute_difference_as_percent_of_the_mean_size": 2.2, "mean_absolute_difference_in_changes_between_members_as_percent_of_their_mean_size": 12.8}, "r²SCAN against HSE06": {"on_each_member's_sign": {"agree": 5, "disagree": 0}, "on_each_pair's_order": {"agree": 8, "disagree": 1, "too_close_to_tell": 1}, "mean_difference": 0.434, "mean_absolute_difference_as_percent_of_the_mean_size": 7.8, "mean_absolute_difference_in_changes_between_members_as_percent_of_their_mean_size": 20.2}}}, {"quantity": "the formation energy of charge 0, in eV, with atoms exchanged with their elements", "methods_and_checks": ["Plane-wave PAW DFT, with waves that fade out about a cutoff of 510 eV and end at 561, the one k-point (¼, ¼, ¼) and 0.01 eV of Gaussian smearing. The meta-GGA r²SCAN and the screened hybrid HSE06 each relaxed all the atoms, at a fixed lattice. Each cell is a periodic stack of 200 to 350 atoms or so, and a charge's images are corrected for in a model of layered dielectrics. Each charge has the lowest form that a search found near that site with the charge kept at the defect. Where a level lies outside the stack's gap, one of its charges is only metastable, and may lie several eV over a form that gives its carrier to the bands. A layer's band edges are calculated apart, in the same functional on a k-mesh, and lined up by the potential at its inner atoms. They are the bulk material's, and lack a thin layer's confinement, though a monolayer's are those of the lone sheet. A crystal's have r²SCAN's shift from spin–orbit coupling, which nothing else has, and a glass's lie in the tails of its bands. Against 10 measured levels of dangling bonds at Si and SiC under SiO₂, HSE06 was 0.58 eV off on average (28% of the gap). That failed our check, as it did no better between like cases than predicting no change. On Si its +1/0 levels were on average 0.31 eV too low (28%), and its 0/−1 levels 0.13 eV too high (12%). On SiC those of a C adatom over a second-layer C, which may not be the measured centre, were 2.01 eV too high (62%). Against 46 measured levels of main-group defects in bulk crystals, placed in the middle of such stacks' channels, HSE06 gave a value for 43, and was 0.13 eV off on average (7% of the gap). That missed our marks, but beat predicting no change between like cases. Against 24 measured levels of transition metals placed likewise, HSE06 was 0.18 eV off on average (13% of the gap). That passed our check. Against 9 measured levels in insulators, which are less surely assigned, HSE06 gave a value for 7, and was 0.54 eV off on average (8% of the insulator's calculated gap), mostly too low. That missed our marks, but beat predicting no change between like cases. Against 36 measured valence offsets at insulators, HSE06 was 0.73 eV off on average (36% of their size), mostly too low. That missed our marks, but beat predicting no change between like cases. HSE06's isotropic hyperfine couplings were a median of 22% from 9 measured ones. That missed our marks, but beat predicting no change between like cases. On Al₂O₃ on Si(001): The disorder of so small a cell leaves a built-in field of about 0.7 V/nm in the film, in HSE06, which shifts its levels with depth. No vacancy was annealed. An ionic glass can close up around an ionised one, so charge +2 may reach lower forms, which would raise its levels. In two bulk cells of amorphous IGZO, anneals gained 0.5 to 0.9 eV, though much of that may have been the glass's own ageing."], "members": [{"member": "6.7 Å into the amorphous Al₂O₃ from interface 2, the lower (001) face of Si under Al₂O₃ (at O198, which was bonded to three Al)", "HSE06": 6.3, "HISS": 6.75, "r²SCAN": 6.58}, {"member": "5.3 Å into the amorphous Al₂O₃ from interface 2, the lower (001) face of Si under Al₂O₃ (at O200, which was bonded to three Al)", "note": "In HSE06's charge +2 the stack has rebonded well beyond the defect, and an atom over 5 Å away has moved by over 1 Å. Its energy and levels include that rearrangement. In a cell of twice the area, charge +2 relaxed to other bonds, which is part of its change there.", "HSE06": 6.41, "HISS": 6.86, "r²SCAN": 6.72}, {"member": "3.8 Å into the amorphous Al₂O₃ from interface 2, the lower (001) face of Si under Al₂O₃ (at O185, which was bonded to three Al)", "note": "In HSE06 these atoms have left their sites in the clean stack, by up to 1.8 Å: in charge +2, +1 and 0, Al252. The energies and levels of such a charge include that rearrangement. In charge +2 the atoms ended in different forms in HSE06 and r²SCAN, so part of their difference is one of structure. A cell of twice the area moves HSE06's energy of charge +1 by -0.17 eV, so the values aren't converged to better than that. In a cell of twice the area, charge +2 relaxed to other bonds, which is part of its change there.", "HSE06": 5.89, "HISS": 6.35, "r²SCAN": 6.07}, {"member": "2.3 Å into the amorphous Al₂O₃ from interface 2, the lower (001) face of Si under Al₂O₃ (at O142, which was bonded to three Al)", "note": "In HSE06 these atoms have left their sites in the clean stack, by up to 1.7 Å: in charge +1, Al252. The energies and levels of such a charge include that rearrangement. In charge 0 the atoms ended in different forms in HSE06 and r²SCAN, so part of their difference is one of structure. A cell of twice the area moves HSE06's energy of charge +2 by +0.36 eV, so the values aren't converged to better than that.", "HSE06": 6.28, "HISS": 6.71, "r²SCAN": 6.55}, {"member": "1.0 Å into the amorphous Al₂O₃ from interface 2, the lower (001) face of Si under Al₂O₃ (at O119, which was bonded to two Al and one Si)", "note": "In r²SCAN charge 0 lies 0.36 eV lower, by its relaxation alone, once the defect has moved to a site nearby, which isn't counted here.", "HSE06": 4.5, "HISS": 4.84, "r²SCAN": 4.7}, {"member": "0.5 Å into the amorphous Al₂O₃ from interface 2, the lower (001) face of Si under Al₂O₃ (at O122, which was bonded to one Al and one Si)", "note": "In HSE06 these atoms have left their sites in the clean stack, by up to 2.5 Å: in charge +2 and +1, Al163. The energies and levels of such a charge include that rearrangement.", "HSE06": 4.81, "HISS": 5.19, "r²SCAN": 5.01}], "agreement": {"margin": 0.05, "all methods": {"on_each_member's_sign": {"agree": 6, "disagree": 0}, "on_each_pair's_order": {"agree": 14, "disagree": 0, "too_close_to_tell": 1}}, "HISS against HSE06": {"on_each_member's_sign": {"agree": 6, "disagree": 0}, "on_each_pair's_order": {"agree": 14, "disagree": 0, "too_close_to_tell": 1}, "mean_difference": 0.418, "mean_absolute_difference_as_percent_of_the_mean_size": 7.3, "mean_absolute_difference_in_changes_between_members_as_percent_of_their_mean_size": 5.8}, "r²SCAN against HSE06": {"on_each_member's_sign": {"agree": 6, "disagree": 0}, "on_each_pair's_order": {"agree": 14, "disagree": 0, "too_close_to_tell": 1}, "mean_difference": 0.24, "mean_absolute_difference_as_percent_of_the_mean_size": 4.2, "mean_absolute_difference_in_changes_between_members_as_percent_of_their_mean_size": 6.7}}}, {"quantity": "the level +2/0, in eV over the valence edge of Si", "methods_and_checks": ["Plane-wave PAW DFT, with waves that fade out about a cutoff of 510 eV and end at 561, the one k-point (¼, ¼, ¼) and 0.01 eV of Gaussian smearing. The meta-GGA r²SCAN and the screened hybrid HSE06 each relaxed all the atoms, at a fixed lattice. Each cell is a periodic stack of 200 to 350 atoms or so, and a charge's images are corrected for in a model of layered dielectrics. Each charge has the lowest form that a search found near that site with the charge kept at the defect. Where a level lies outside the stack's gap, one of its charges is only metastable, and may lie several eV over a form that gives its carrier to the bands. A layer's band edges are calculated apart, in the same functional on a k-mesh, and lined up by the potential at its inner atoms. They are the bulk material's, and lack a thin layer's confinement, though a monolayer's are those of the lone sheet. A crystal's have r²SCAN's shift from spin–orbit coupling, which nothing else has, and a glass's lie in the tails of its bands. Against 10 measured levels of dangling bonds at Si and SiC under SiO₂, HSE06 was 0.58 eV off on average (28% of the gap). That failed our check, as it did no better between like cases than predicting no change. On Si its +1/0 levels were on average 0.31 eV too low (28%), and its 0/−1 levels 0.13 eV too high (12%). On SiC those of a C adatom over a second-layer C, which may not be the measured centre, were 2.01 eV too high (62%). Against 46 measured levels of main-group defects in bulk crystals, placed in the middle of such stacks' channels, HSE06 gave a value for 43, and was 0.13 eV off on average (7% of the gap). That missed our marks, but beat predicting no change between like cases. Against 24 measured levels of transition metals placed likewise, HSE06 was 0.18 eV off on average (13% of the gap). That passed our check. Against 9 measured levels in insulators, which are less surely assigned, HSE06 gave a value for 7, and was 0.54 eV off on average (8% of the insulator's calculated gap), mostly too low. That missed our marks, but beat predicting no change between like cases. Against 36 measured valence offsets at insulators, HSE06 was 0.73 eV off on average (36% of their size), mostly too low. That missed our marks, but beat predicting no change between like cases. HSE06's isotropic hyperfine couplings were a median of 22% from 9 measured ones. That missed our marks, but beat predicting no change between like cases. On Al₂O₃ on Si(001): The disorder of so small a cell leaves a built-in field of about 0.7 V/nm in the film, in HSE06, which shifts its levels with depth. No vacancy was annealed. An ionic glass can close up around an ionised one, so charge +2 may reach lower forms, which would raise its levels. In two bulk cells of amorphous IGZO, anneals gained 0.5 to 0.9 eV, though much of that may have been the glass's own ageing."], "members": [{"member": "5.3 Å into the amorphous Al₂O₃ from interface 2, the lower (001) face of Si under Al₂O₃ (at O200, which was bonded to three Al)", "note": "In HSE06's charge +2 the stack has rebonded well beyond the defect, and an atom over 5 Å away has moved by over 1 Å. Its energy and levels include that rearrangement. In a cell of twice the area, charge +2 relaxed to other bonds, which is part of its change there.", "HSE06": 0.81, "HISS": 1.11, "TASK": 0.68, "r²SCAN": 0.57}, {"member": "3.8 Å into the amorphous Al₂O₃ from interface 2, the lower (001) face of Si under Al₂O₃ (at O185, which was bonded to three Al)", "note": "In HSE06 these atoms have left their sites in the clean stack, by up to 1.8 Å: in charge +2, +1 and 0, Al252. The energies and levels of such a charge include that rearrangement. In charge +2 the atoms ended in different forms in HSE06 and r²SCAN, so part of their difference is one of structure. A cell of twice the area moves HSE06's energy of charge +1 by -0.17 eV, so the values aren't converged to better than that. In a cell of twice the area, charge +2 relaxed to other bonds, which is part of its change there.", "HSE06": 0.26, "HISS": 0.47, "TASK": 0.33, "r²SCAN": 0.07}, {"member": "1.0 Å into the amorphous Al₂O₃ from interface 2, the lower (001) face of Si under Al₂O₃ (at O119, which was bonded to two Al and one Si)", "note": "In r²SCAN charge 0 lies 0.36 eV lower, by its relaxation alone, once the defect has moved to a site nearby, which isn't counted here.", "HSE06": -0.39, "HISS": -0.26, "TASK": -0.61}, {"member": "0.5 Å into the amorphous Al₂O₃ from interface 2, the lower (001) face of Si under Al₂O₃ (at O122, which was bonded to one Al and one Si)", "note": "In HSE06 these atoms have left their sites in the clean stack, by up to 2.5 Å: in charge +2 and +1, Al163. The energies and levels of such a charge include that rearrangement.", "HSE06": -0.42, "HISS": -0.21, "TASK": -0.86, "r²SCAN": -0.63}], "agreement": {"margin": 0.05, "HISS against HSE06": {"on_each_member's_sign": {"agree": 4, "disagree": 0}, "on_each_pair's_order": {"agree": 5, "disagree": 0, "too_close_to_tell": 1}, "mean_difference": 0.212, "mean_absolute_difference_as_percent_of_the_mean_size": 45.2, "mean_absolute_difference_in_changes_between_members_as_percent_of_their_mean_size": 11.8}, "TASK against HSE06": {"on_each_member's_sign": {"agree": 4, "disagree": 0}, "on_each_pair's_order": {"agree": 5, "disagree": 0, "too_close_to_tell": 1}, "mean_difference": -0.18, "mean_absolute_difference_as_percent_of_the_mean_size": 45.7, "mean_absolute_difference_in_changes_between_members_as_percent_of_their_mean_size": 37.3}, "r²SCAN against HSE06": {"on_each_member's_sign": {"agree": 3, "disagree": 0}, "on_each_pair's_order": {"agree": 3, "disagree": 0}, "mean_difference": -0.213, "mean_absolute_difference_as_percent_of_the_mean_size": 43.0, "mean_absolute_difference_in_changes_between_members_as_percent_of_their_mean_size": 4.1}}}]}